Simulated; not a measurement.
{"formula": "C6H7NO2S", "space_group": "Pc", "property": "point defect", "of": {"defect": "N vacancy"}, "method": {"name": "r²SCAN+rVV10 supercell at one k-point, searched from several starting structures in PBEsol, corrected for its size, and set against HSE06's band edges", "program": "VASP 6.6.1, with our DFT code for the band edges and the permittivity, and pydefect 0.10.1 for the correction", "known_error": "Seven anion vacancies' levels were 0.6 eV from measured ones on average; formation energies were 0.5 eV off for Schottky and Frenkel pairs, nearly all in halides, and a like calculation of neutral oxygen vacancies was 0.8 eV off."}, "notes": ["Charges from +3 to −1 were calculated, in a supercell of 68 atoms whose images lie 9.4 Å apart. There, at one mean-value k-point, away from Γ, VASP relaxed nine defect structures with PBEsol, and then, with r²SCAN+rVV10, the best at each charge that the defect held. A relaxation stops, often at its first step in the second functional, once it is predicted to gain under 4 meV more in the first or 8 meV in the second, and that gain is counted. One that runs out of steps may have up to 50 meV left. The size correction (after Kumagai and Oba) uses a static permittivity of 3.2 to 4.6 by axis.", "The remaining notes are on the crystal's structure and ground state.", "In a crystal of molecules, the gap in r²SCAN+rVV10 was typically 35 to 45% narrower than by G₀W₀ in our tests."], "caution": "Some of these results are doubtful; see the notes after them.", "structure": {"cell": {"a": 8.065, "b": 4.902, "c": 8.644, "beta": 108.08}, "sites": [["C", "2a", 0, 0.0329, 0], ["C", "2a", 0.0053, 0.4161, 0.8229], ["C", "2a", 0.1729, 0.0831, 0.0884], ["C", "2a", 0.1783, 0.4634, 0.9124], ["C", "2a", 0.2614, 0.2991, 0.0449], ["C", "2a", 0.918, 0.2006, 0.8684], ["H", "2a", 0.2486, 0.3701, 0.379], ["H", "2a", 0.2391, 0.0484, 0.6898], ["H", "2a", 0.3959, 0.3391, 0.1143], ["H", "2a", 0.5999, 0.4838, 0.8774], ["H", "2a", 0.5978, 0.1863, 0.974], ["H", "2a", 0.9294, 0.1362, 0.5303], ["H", "2a", 0.9385, 0.4559, 0.2203], ["O", "2a", 0.6532, 0.275, 0.607], ["O", "2a", 0.6674, 0.152, 0.2632], ["N", "2a", 0.5797, 0.2784, 0.8643], ["S", "2a", 0.6962, 0.1388, 0.7622]], "relaxed_in": "r²SCAN+rVV10", "starting_structure": "a measured one from the Crystallography Open Database"}, "values": {"stable_charges": null, "transition_levels": null, "formation_energy_with_fermi_level_at_valence_band_top_eV": null, "formation_energy_with_fermi_level_in_mid_gap_eV": null}, "ground_state": {"method": "r²SCAN+rVV10", "program": "our DFT code", "energy_above_hull_meV_per_atom": 222, "magnetic_order": "none"}, "notes_on_the_results": {"notes": ["The band edges are HSE06's, by our DFT code, 4.9 eV apart. Aligned by the mean electrostatic potential, HSE06's valence-band top lies 0.37 eV below r²SCAN+rVV10's, and its conduction-band bottom 0.38 eV above r²SCAN+rVV10's, whose gap is 4.18 eV with the supercell's settings. Unless it is said below, a deep level stays put while those edges move, so its depth changes by that edge's shift.", "The defect's levels aren't settled, since at a charge of +3, +1 and −1 the whole cell rearranged. Started from the same rearrangement, the perfect supercell gains nothing that matters in PBEsol, so the rearrangement is the defect's own, and reaches too far for this cell.", "These further numbers aren't settled. States at a charge of +1 and −1 aren't counted, since the whole cell rearranged. If they are counted, then by r²SCAN+rVV10's own states, at +1 and −1, (+1/−1) lies 1.56 eV above the valence-band top. The formation energy in mid-gap is then 1.97 eV, under the conditions of growth that favour the defect most.", "The remaining notes are on the crystal's structure and ground state.", "The crystal's relaxation moved far from the starting structure.", "Its volume ends 8% smaller and its cell's b ends 11% shorter than in the measured structure from which it began. The calculation leaves out thermal and zero-point expansion.", "Another structure of this formula, a measured one (COD 2018597) in space group P2_1/c, made of separate C₆H₇O₂NS molecules whose atoms are bonded differently, lies 58 meV per atom below the crystal."]}, "run_times": {"this_property": ["Our DFT code, r²SCAN single point (34 atoms, 32 k-points): 18 s on 4 vCPUs (Intel Xeon).", "Our DFT code, r²SCAN single point (34 atoms, 120 k-points): 14 s on 16 vCPUs (Intel Xeon).", "Our DFT code, r²SCAN single point with band energies, 4 runs (34 atoms): from 10 s (54 k-points, bands at 4 k-points) to 28 s (32 k-points, bands at 90 k-points) on 16 vCPUs (Intel Xeon), summing to 68 s.", "Our DFT code, HSE06 single point with band energies (34 atoms, 16 k-points, bands at 3 k-points): 93 s on 16 vCPUs (Intel Xeon).", "Our DFT code, r²SCAN DFPT Γ-point phonons, permittivity and Born charges with their ground state (34 atoms, 32 k-points, further k-points of its own for the field's response): 2.0 min on 16 vCPUs (Intel Xeon).", "pydefect, finite-size charge corrections, 12 runs: 2 s each on 4 vCPUs (AMD EPYC), summing to 24 s.", "Its runs, timed or not, include those on the perfect crystal, and any on an element, but not those behind its hull of competing phases."]}}